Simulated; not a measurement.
{"series": "desorption of a radical, as the crystal changes (reaction: Cl* → Cl(g); face: (001)-β2(2×4); cover of the other sites: none; other atom's group: nothing; at a surface As atom)", "what_changes": "the crystal", "about": "These values are gathered from the members' own records, and the series may have further members that aren't given here. A pair of members is compared in the methods that have both. The methods disagree on it if two put it in opposite orders, each by more than any stated margin, and it's otherwise too close to tell if one is within that margin. Signs are counted likewise. A percentage is null where the mean size is within the margin. Agreement between methods doesn't show that they're right.", "quantities": [{"quantity": "the desorption energy, in eV", "methods_and_checks": ["Plane-wave PAW DFT on slabs in the DFT code, with no zero-point terms. A learned potential proposed the structures, r²SCAN+rVV10 converged them, and any other method is a single point on those. Too few measurements were found to check this sort of step. Against the measured barrier to methyl's desorption from GaAs(001), whose face and coverage needn't be ours, r²SCAN+rVV10 was 0.37 eV too low (19% of its size). On the same structures the error was 0.26 eV (13%) in HSE06-D3(BJ), 0.36 eV (18%) in rev-vdW-DF2, 0.74 eV (38%) in RPBE. RPBE has no dispersion term, so can put a state that dispersion binds, as it does a large adsorbed molecule, far too high. The methods' agreement is therefore also counted without it."], "members": [{"member": "GaAs", "r²SCAN+rVV10": 1.89, "HSE06-D3(BJ)": 1.88, "rev-vdW-DF2": 1.93, "RPBE": 1.59}, {"member": "InAs", "r²SCAN+rVV10": 2.05, "HSE06-D3(BJ)": 2.04, "rev-vdW-DF2": 2.12, "RPBE": 1.8}], "agreement": {"margin": 0.03, "all methods but RPBE": {"on_each_member's_sign": {"agree": 2, "disagree": 0}, "on_each_pair's_order": {"agree": 1, "disagree": 0}}, "all methods": {"on_each_member's_sign": {"agree": 2, "disagree": 0}, "on_each_pair's_order": {"agree": 1, "disagree": 0}}, "HSE06-D3(BJ) against r²SCAN+rVV10": {"on_each_member's_sign": {"agree": 2, "disagree": 0}, "on_each_pair's_order": {"agree": 1, "disagree": 0}, "mean_difference": -0.01, "mean_absolute_difference_as_percent_of_the_mean_size": 0.5, "mean_absolute_difference_in_changes_between_members_as_percent_of_their_mean_size": 0.0}, "rev-vdW-DF2 against r²SCAN+rVV10": {"on_each_member's_sign": {"agree": 2, "disagree": 0}, "on_each_pair's_order": {"agree": 1, "disagree": 0}, "mean_difference": 0.055, "mean_absolute_difference_as_percent_of_the_mean_size": 2.8, "mean_absolute_difference_in_changes_between_members_as_percent_of_their_mean_size": 18.8}, "RPBE against r²SCAN+rVV10": {"on_each_member's_sign": {"agree": 2, "disagree": 0}, "on_each_pair's_order": {"agree": 1, "disagree": 0}, "mean_difference": -0.275, "mean_absolute_difference_as_percent_of_the_mean_size": 14.0, "mean_absolute_difference_in_changes_between_members_as_percent_of_their_mean_size": 31.3}}}]}